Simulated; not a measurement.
{"formula": "Hf2PtP2", "space_group": "P6_3/mmc", "property": "optical response and colour of a metal", "method": {"name": "r²SCAN", "program": "dft", "known_error": "In our tests on 21 metals, its reflectance near 633 nm missed the measured one by 4 percentage points in the median, but by 19 to 28 in copper, TiN and AuAl₂, and in an earlier test by 38 in VN."}, "notes": ["The spectrum is that of independent particles, without local fields or spin–orbit coupling. The free electrons' damping isn't calculated, but taken as 0.1 eV. The transitions between bands are smeared by 0.1 eV, and their lifetimes, which would smooth peaks and dips, are left out.", "A reflectance is a flat surface's at normal incidence, and the colour is that of its mirror reflection in daylight. They and ε are means over polarisations. The film is free-standing and has that mean ε, and the sunlight is AM1.5G. The sphere is far smaller than the wavelength, and a value for a range is a mean over photon energy.", "The lowest plasmon is taken as the first energy at which ε₁ rises through zero with an ε₂ under 2, or under 5 if that zero is sharp. The strongest peak of energy loss can lie far higher. Over 8 eV ε₁ often grazes zero, so the plasmon can be many eV wide, and another zero could have counted. Its energy hasn't been tested against measurement."], "values": {"unscreened_plasma_energy_of_free_electrons_eV": 2.83, "least_unscreened_plasma_energy_over_polarisations_eV": 2.64, "polarisation_of_plasmon_and_onset": "none, as they are those of the mean ε", "lowest_plasmon_eV": 19.7, "interband_onset_eV": null, "reflectance_percent": {"450 nm": 49, "550 nm": 50, "633 nm": 52, "650 nm": 52}, "permittivity_at_633_nm": {"ε1": 5.0, "ε2": 21}, "interband_ε2": {"0.5 eV": 32, "0.75 eV": 36, "1 eV": 32, "1.25 eV": 30, "1.5 eV": 25, "2 eV": 21, "3 eV": 15, "5 eV": 8.9}, "colour_CIELAB": {"L*": 76, "a*": 1, "b*": 1, "C*": 1}, "sunlight_absorbed_by_an_opaque_piece_percent": 47, "daylight_through_a_10_nm_film_percent": 23, "width_of_hyperbolic_range_eV": 0.0, "absorption_of_a_small_sphere_in_water_um2_per_um3": {"400 to 700 nm": 13, "700 to 1350 nm": 4.6}, "mean_interband_ε2_from_800_to_2500_nm": 31}, "structure": {"cell": {"a": 3.901, "c": 13.07}, "sites": [["Hf", "4f", "1/3", "2/3", 0.6027], ["Pt", "2b", 0, 0, 0.25], ["P", "2a", 0, 0, 0], ["P", "2c", "1/3", "2/3", 0.25]], "relaxed_in": "r²SCAN", "starting_structure": "a calculated one from the Alexandria database"}, "ground_state": {"method": "r²SCAN", "program": "dft", "energy_above_hull_meV_per_atom": 128, "magnetic_order": "none"}, "notes_on_the_results": {"notes": ["The free electrons' plasma energy is 2.83 eV (2.9 across c and 2.6 along c). The mean ε₁ first rises through zero at 0.42 eV, but with an ε₂ of 41 that is too damped to count as a plasmon. The lowest zero that is sharp, or has little loss, is the plasmon at 19.70 eV.", "The mean ε₂ of the transitions between bands is already over 1 at 0.3 eV, the lowest energy that is looked at, so no onset is given. A clear window, in which it stays under 1 just above the plasmon, is looked for only where the plasmon lies under 5 eV.", "At 633 nm, depending on the polarisation, it reflects 51% across c and 54% along c, a contrast of 3 points.", "The absorption of a small sphere of it in water has no strong, clear peak between 0.5 and 5 eV, but rises to 46 μm² per μm³ by 5 eV. The sphere's plasmon needs ε₁ near −3.5 and a small ε₂.", "From 2.40 eV to 3.45 eV, ε₁ is negative for one polarisation and positive for another, and that is the widest of several such stretches. But to count as hyperbolic it has to be larger in size than ε₂ in both, and no such range is 0.05 eV wide. Within that stretch it comes nearest at 2.90 eV, where ε is 2.9 + 17i across c and −2.5 + 15i along c."]}, "run_times": {"this_property": ["r²SCAN single point with independent-particle optics (10 atoms, 484 k-points, 163 bands, k·p interpolation between the k-points): 2.4 min on 4 vCPUs (Intel Xeon)."]}}